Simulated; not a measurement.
{"formula": "Sn", "space_group": "Fd-3m", "property": "relaxed structure and ground state", "method": {"name": "PBE", "program": "VASP 6.6.1", "in_general": "The crystal is relaxed with density functional theory in VASP, a plane-wave PAW code, using PBE, a GGA functional, with spin. DFT starts from a learned potential's guess (PET-MAD or PET-OMat) where that lies near the starting structure, and from the starting structure too where the guess goes far. A few collinear magnetic orders are tried wherever a moment survives, and the relaxation keeps the starting symmetry unless such an order lowers it. All this is at 0 K, for perfectly ordered crystals, without zero-point energy, spin–orbit coupling, a Hubbard U or long-range dispersion forces. VASP gives the energies, forces and stresses, and our own optimiser moves the atoms and the cell, with the stress corrected for the finite cutoff."}, "notes": ["Formation energy: 0.000 eV per atom, from grey Sn (space group Fd-3m)."], "values": {"volume_Å3_per_atom": 36.82, "density_g_per_cm3": 5.35, "formation_energy_eV_per_atom": 0.0, "band_gap_eV": 0.0, "magnetic_order": "none"}, "structure": {"origin_choice": 2, "cell": {"a": 6.654}, "sites": [["Sn", "8a", 0.125, 0.125, 0.125]], "relaxed_in": "PBE", "starting_structure": "a measured one from the Crystallography Open Database", "before_relaxation": {"space_group": "Fd-3m", "origin_choice": 2, "cell": {"a": 6.491}, "sites": [["Sn", "8a", 0.125, 0.125, 0.125]]}}, "measured": ["Measured at an unlisted temperature: a = 6.491 Å (Wyckoff, Crystal Structures, volume 1, 1963; COD 9008568). The relaxed volume is 7.7% larger."], "notes_on_the_results": {"notes": ["Relaxed Sn: space group Fd-3m, 2 atoms in the primitive cell, 36.82 Å³ per atom, 5.35 g/cm³", "Neighbours: Sn has 4 Sn at 2.88 Å [tetrahedron].", "Magnetism: no moments survive from a start with parallel spins.", "Band gap (PBE): none, as the valence and conduction bands overlap, by at least 0.23 eV. The density of states at the Fermi level, averaged over about 0.1 eV, is 0.07 per eV per atom."]}, "run_times": {"this_calculation": ["VASP, PBE single point (2 atoms, 4×4×4 k-mesh, spin-polarised, light settings): 13 s on 16 vCPUs (Intel Xeon).", "The learned potential PET-OMat, finite-difference Hessian to precondition DFT's relaxation, 2 runs (2 atoms): 7 to 11 s each on 4 vCPUs (AMD EPYC).", "VASP, PBE relaxation, 2 runs (2 atoms, 3 steps): 23 s (9×9×9 k-mesh) and 39 s (12×12×12 k-mesh) on 16 vCPUs.", "VASP, PBE single point with band energies (2 atoms, 9×9×9 k-mesh, bands at 275 k-points): 35 s on 16 vCPUs (Intel Xeon).", "Together these used 31 vCPU-minutes."]}}